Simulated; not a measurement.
{"what": "Modifying a surface, as before an etch: added HCl, on amorphous HfO₂ with 6.7 OH per nm²", "coverage": "8 HCl molecules in the cell, which is 6.7 per nm²", "series": "The coverage changes, through 1, 2, 4, 6 and 8 in the cell.", "method": "Plane-wave PAW DFT in our DFT code, with a smooth cutoff centred on 570 eV, a Γ-centred 2×2 mesh, a dipole correction, and Gaussian smearing of 0.02 eV, extrapolated to zero. Slabs and gases were relaxed in r²SCAN+rVV10. RPBE, rev-vdW-DF2 and HSE06 are single points on the r²SCAN+rVV10 structures and lattice, and of those only rev-vdW-DF2 has dispersion. The cell keeps the untreated lattice, so a modified layer can be strained. Energies have no zero-point, thermal or spin–orbit terms, and none is a barrier. Each slab's energy had a search for lower electronic states, spin-polarised ones included (a lighter one in HSE06). Each gas is the lowest of a few shapes, in each functional's own lowest spin, which needn't be the measured ground state.", "starting_surface": "Hf₂₈H₁₄O₆₃, over 119.5 Å². The slab was cut from a glass that the learned potential PET-MAD-S 1.6 quenched from the melt, and that r²SCAN+rVV10 relaxed to zero stress. Its lower part is held, and carries three split water molecules. That potential placed the water, and annealed the slab, and r²SCAN+rVV10 then chose among several forms. This is one patch of 1.2 nm² of one glass, whose sites differ from each other and from other patches'.", "search": "Basin hopping with short anneals, on the learned potentials PET-MAD-XS and PET-MAD-S (1.6), which have no spin, tried 12,575 structures, with the added atoms on the surface, in its bonds and beneath it. From the lowest, 200 more were tried on another learned potential. The lowest structures at a neighbouring coverage (after a further search) and with other added elements were also tried here, first on a learned potential. The structure shown was missed by this coverage's own search, and found by a further search from a neighbouring coverage's lowest. The surface's own atoms could move, but none was added or lost. A structure didn't count if a molecule had come off (but for a hydride that hydrogen bonds hold), if two like added atoms had bonded, if one lay among the held atoms, or if it stood over 6 Å above the starting top. DFT calculated 23 of them and relaxed 17, with PET-MAD-S choosing the optimiser's steps. The lowest in this cell needn't be the real surface's form, nor one that it can reach.", "known_errors": "This surface's values haven't been checked against measurements. On elemental metals, r²SCAN+rVV10 overbound 14 measured adatoms by a mean 12% of their bonds (0.41 eV), and RPBE erred by 5%. Against nine measured enthalpies of reactions among main-group gases, the bare electronic energies were off by a mean 2% (0.16 eV) in r²SCAN+rVV10, 8% in RPBE, 5% in rev-vdW-DF2 and 2% in HSE06. Against four of tungsten's fluorides, which also lack spin–orbit coupling, r²SCAN+rVV10 overbound by a mean 7% (0.9 eV). Removal energies haven't been checked against measurements, and aren't etch rates. They can jump by several eV between coverages, with how well the hole heals. Of about 1,600 whose remaining atoms another calculation also reached, a fifth were over 10% lower with the rest in its lowest known form. RPBE's removal energies can be far below the others'. In one test each on Si, TiN and HfO₂, relaxing the slabs in RPBE at its own volume raised them by 1, 5 and 19% (up to 0.65 eV), which closed under a fifth of that difference. A second search, twice as hard and from another seed, ended over 0.05 eV a cell above or below the first in 3 of 78 plain overlayers, and in 33 of 76 rebuilt layers. Those 33 differed by a median 3% of the mean reaction energy (0.04 eV), and four by over 10%. On the same structures and one k-point, VASP differed from our DFT code by a mean 0.7% in both 173 reaction energies (0.01 eV) and 100 removal energies (0.03 eV). Lower structures can still have been missed. A rebuilt layer's shift of levels depends on the structure that its search ended in, which all the methods share. In 76 such layers a second search moved it by a mean 22% (0.24 eV) in r²SCAN+rVV10, and by up to 2 eV, with a change of sign. It moved 78 plain overlayers' shifts by a mean 4%, and seven of those by 0.05 to 0.5 eV.", "lowest_structure_in_r²SCAN+rVV10": "Back bonds broken in the cell: 5 (4 of them to the starting surface's bridging OH, NHₓ or F). Added atoms that lie beneath a neighbour, other than H on N, O or a halogen: 0. Still whole: 2 of the 8 HCl. New bonds among the surface's own atoms: 4 Hf–O. Formed, and still on the surface: 4 H₂O (4 bonded to an atom of the surface).", "reaction_energies_eV (negative is downhill)": [{"reaction": "HCl(g) → HCl(surface, split or whole)", "mean_from_the_starting_surface": {"r²SCAN+rVV10": -1.12, "RPBE": -0.43, "rev-vdW-DF2": -0.97, "HSE06": -0.81}, "methods_on_its_sign": "they agree", "mean_from_6_to_8_in_the_cell": {"r²SCAN+rVV10": -0.6, "RPBE": -0.19, "rev-vdW-DF2": -0.58, "HSE06": -0.36}}], "taking_off_an_atom": {"about": "The energy to take one atom of the surface into the gas, alone or with ligands from within 5 Å. PET-MAD-S ranked up to 12 unlike atoms that have enough within that reach, mostly with only their own and the nearest others, and DFT relaxed what the easiest of those left behind. That had no further search, so each value is an upper bound on its reaction's energy in this cell. A lone atom was taken from a modified site. Bonds and moves are net changes, since a like atom can drop into the hole. Only these products were tried.", "from_this_surface": [{"leaves_as": "HfCl₄(g)", "its_unpaired_electrons_in_r²SCAN+rVV10": 0, "energy_eV": {"r²SCAN+rVV10": 4.09, "RPBE": 0.92, "rev-vdW-DF2": 3.45, "HSE06": 2.73}, "methods_on_the_sign": "they agree", "bonds_cut": {"Hf–O": 4, "Cl–H": 1, "Hf–Cl": 1}, "net_bonds_gained_by_the_rest": {"O–H": 1, "Hf–O": -1}, "its_ligands": "It had 3 of its 4 ligands, and took 1 from other atoms.", "atoms_tried": 5, "largest_move_of_the_rest_Å": 5.27, "with_the_rest_in_its_lowest_known_form": {"about": "Another calculation reached a lower structure of the remaining atoms, by taking HfCl₄ off the surface with added HCl (8 in the cell), in another structure of that surface. Getting there from this one may take several hops, which weren't calculated.", "energy_eV": {"r²SCAN+rVV10": 3.12, "RPBE": -0.44, "rev-vdW-DF2": 2.44, "HSE06": 1.39}}}, {"leaves_as": "H₂O(g)", "its_unpaired_electrons_in_r²SCAN+rVV10": 0, "energy_eV": {"r²SCAN+rVV10": 1.24, "RPBE": 0.45, "rev-vdW-DF2": 1.08, "HSE06": 0.91}, "methods_on_the_sign": "they agree", "bonds_cut": {"Hf–O": 1}, "its_ligands": "It had 2 of its 2 ligands already.", "atoms_tried": 12, "largest_move_of_the_rest_Å": 0.33, "with_the_rest_in_its_lowest_known_form": {"about": "Another calculation reached a lower structure of the remaining atoms, by taking H₂O off the surface with added HCl (8 in the cell), in another structure of that surface. Getting there from this one may take several hops, which weren't calculated.", "energy_eV": {"r²SCAN+rVV10": 0.73, "RPBE": -0.76, "rev-vdW-DF2": 0.51, "HSE06": 0.04}}}]}, "the_modified_layer": {"about": "All in r²SCAN+rVV10, as means over each group. For the surface's own atoms, two numbers are the values before and after the modification. Bonds are judged by distance. A back bond joins two of the starting surface's atoms, other than H and terminal groups, and counts as broken once it's 25% longer or another atom has gone into it. ICOHP (more negative for a stronger covalent bond, and not a bond energy) and the bond order ICOBI come from our DFT code's own, still provisional projection, and compare only between bonds of the same elements. Bader's charges are left out where their basins are in doubt. Löwdin's depend on the projection, and show only trends.", "added_atoms": [{"atoms": "4 Cl, bonded to 1 Hf", "height_over_those_Å": 2.24, "Bader_charge_e": -0.7, "Löwdin_charge_e": -0.43, "Cl–Hf": {"length_Å": 2.761, "range_Å": [2.48, 3.27], "ICOHP_eV": -2.91, "ICOBI": 0.46}}, {"atoms": "2 Cl, bonded to 2 Hf", "height_over_those_Å": 1.63, "Bader_charge_e": -0.71, "Löwdin_charge_e": -0.36, "Cl–Hf": {"length_Å": 2.678, "range_Å": [2.61, 2.73], "ICOHP_eV": -2.82, "ICOBI": 0.42}}, {"atoms": "2 Cl, bonded to 1 H", "height_over_those_Å": 0.22, "Bader_charge_e": -0.37, "Löwdin_charge_e": -0.2, "Cl–H": {"length_Å": 1.31, "ICOHP_eV": -7.44, "ICOBI": 0.83}}, {"atoms": "6 H, bonded to 1 O", "height_over_those_Å": 0.5, "Bader_charge_e": 0.63, "Löwdin_charge_e": 0.39, "H–O": {"length_Å": 0.983, "ICOHP_eV": -8.88, "ICOBI": 0.71}}, {"atoms": "2 H, bonded to 1 Cl", "height_over_those_Å": -0.22, "Bader_charge_e": 0.36, "Löwdin_charge_e": 0.25, "H–Cl": {"length_Å": 1.31, "ICOHP_eV": -7.44, "ICOBI": 0.83}}], "lowest_and_highest_added_atom_over_the_starting_top_Å": [-2.95, 1.05], "mean_distance_to_the_nearest_like_added_atom_Å": {"Cl": 3.43, "H": 3.08}, "the_surface's_atoms": [{"atoms": "3 Hf, bonded to 1 Cl of the added atoms", "rise_Å": -0.07, "Bader_charge_e": [2.72, 2.7], "change_of_Löwdin_charge_e": -0.07, "back_bonds_an_atom": {"before": 7.0, "kept": 6.7, "broken": 0.3}, "kept_back_bonds": {"to": "O", "length_Å": [2.166, 2.157], "ICOHP_eV": [-4.23, -4.28], "ICOBI": [0.521, 0.512]}}, {"atoms": "1 Hf, bonded to 2 Cl of the added atoms", "rise_Å": -0.16, "Bader_charge_e": [2.74, 2.66], "change_of_Löwdin_charge_e": -0.14, "back_bonds_an_atom": {"before": 6.0, "kept": 4.0, "broken": 2.0, "new": {"O": 1.0}}, "kept_back_bonds": {"to": "O", "length_Å": [2.065, 2.093], "ICOHP_eV": [-5.49, -5.21], "ICOBI": [0.672, 0.652]}}, {"atoms": "1 Hf, bonded to 3 Cl of the added atoms", "rise_Å": 0.48, "Bader_charge_e": [2.74, 2.65], "change_of_Löwdin_charge_e": -0.17, "back_bonds_an_atom": {"before": 6.0, "kept": 4.0, "broken": 2.0}, "kept_back_bonds": {"to": "O", "length_Å": [2.133, 2.146], "ICOHP_eV": [-4.51, -4.33], "ICOBI": [0.549, 0.551]}}, {"atoms": "6 O, bonded to 1 H of the added atoms", "rise_Å": -0.24, "Bader_charge_e": [-1.31, -1.3], "change_of_Löwdin_charge_e": 0.09, "back_bonds_an_atom": {"before": 1.7, "kept": 1.0, "broken": 0.7, "new": {"Hf": 0.3}}, "kept_back_bonds": {"to": "Hf", "length_Å": [2.162, 2.272], "ICOHP_eV": [-4.55, -3.14], "ICOBI": [0.584, 0.356]}}], "broken_back_bonds_in_the_cell": 5, "held_by_hydrogen_bonds_alone": {"HCl": 2}}, "levels_eV": {"about": "The edges are the highest filled and lowest empty levels on the mesh, from the vacuum over the top face. The whole slab's are often states of its untreated back, so the upper half's take only levels with a third or more of their weight above about the starting slab's middle, and can jump by 1 eV or more as a level crosses that share. They are a thin slab's, which may be surface states, and aren't the bulk's ionisation energy or electron affinity.", "edges": {"r²SCAN+rVV10": {"before": {"whole_slab": [-5.67, -1.39], "upper_half": [-5.67, -1.39]}, "after": {"whole_slab": [-7.72, -3.38], "upper_half": [-7.89, -3.38]}}, "HSE06": {"before": {"whole_slab": [-6.37, -1.06], "upper_half": [-6.37, -1.06]}, "after": {"whole_slab": [-8.43, -2.96], "upper_half": [-8.5, -2.96]}}}, "rise_of_the_vacuum_level_over_the_held_atoms'_potential": {"r²SCAN+rVV10": 1.74, "RPBE": 1.74, "rev-vdW-DF2": 1.67, "HSE06": 1.76}}, "other_structures": {"others_that_r²SCAN+rVV10_relaxed_to_within_0.01_to_0.2_eV_a_cell": 6, "some_with_other_sites_or_bonds (which needn't be the next lowest)": [{"r²SCAN+rVV10_energy_above_this_one_eV_a_cell": 0.04, "added_atoms": "8 H bonded to 1 O; 6 Cl bonded to 1 Hf; 1 Cl bonded to 2 Hf; 1 Cl held by hydrogen bonds alone. Broken bonds of the surface's own: 8. New ones: 2."}]}, "structure": {"about": "Relaxed in r²SCAN+rVV10, in Cartesian Å, and without its 58 deepest atoms.", "cell": [[11.045, 0.0, 0.0], [-0.301, 10.819, 0.0], [0.0, 0.0, 32.0]], "added": ["H 4.09 7.47 16.05", "Cl 3.18 8.40 16.00", "Cl 6.79 9.74 15.43", "Cl 5.49 5.99 15.17", "Cl 2.46 4.77 15.06", "H 8.00 9.56 14.95", "H 1.09 6.19 14.26", "Cl 5.78 2.85 13.96", "Cl 9.75 8.94 13.95", "H 8.48 7.36 13.82", "Cl 0.24 2.47 13.23", "H 9.41 1.69 13.20", "Cl 2.99 10.56 13.15", "H 0.75 9.09 12.80", "H 5.74 8.99 12.12", "H 1.27 1.06 12.05"], "others": ["H 7.09 6.62 14.21", "H 0.08 7.40 13.88", "H 3.34 7.54 13.88", "H 2.74 2.67 13.74", "O 0.90 6.92 13.63", "O 7.80 6.71 13.53", "H 7.88 1.96 13.53", "H 6.10 10.54 13.47", "Hf 4.18 4.96 13.28", "O 8.49 1.33 13.11", "O 3.48 7.01 13.07", "O 3.19 2.94 12.92", "O 5.96 10.71 12.52", "H 4.85 7.68 12.36", "O 5.80 5.37 12.03", "O 5.69 8.02 11.96", "Hf 4.75 1.59 11.92", "O 0.93 8.78 11.90", "O 0.74 5.03 11.78", "Hf 1.85 6.76 11.62", "O 3.14 5.16 11.55", "O 9.42 6.83 11.51", "Hf 7.38 6.67 11.40", "O 9.60 10.58 11.27", "Hf 7.90 0.27 11.25", "Hf 1.87 3.40 11.18", "H 5.62 4.95 11.13", "O 1.59 1.12 11.12", "O 6.45 1.97 11.00", "O 7.92 8.76 10.89", "O 8.24 4.72 10.81", "Hf 10.03 8.61 10.71", "O 3.82 2.81 10.60", "Hf 2.33 9.98 10.59", "Hf 10.20 5.15 10.57", "O 4.40 0.16 10.53", "O 2.90 8.04 10.29", "O 8.81 1.78 10.17", "O -0.03 3.15 10.14", "O 0.38 6.92 10.00", "Hf 10.71 1.09 9.92", "O 0.45 9.89 9.71", "Hf 7.42 3.21 9.60", "O 5.75 4.39 9.60", "O 6.70 10.48 9.55", "O 6.80 6.87 9.45", "O 2.05 4.14 9.20"]}, "beyond_DFT": {"method": "The RPA is exact exchange and the random-phase approximation's correlation on PBEsol's orbitals, in our DFT code, as single points without spin on the r²SCAN+rVV10 structures, and rSE adds renormalised single excitations. The slabs have one shifted k-point, or 2×2 where that needed a large correction, and 10 Å or more of vacuum, and the response a cutoff of 200 eV, with our DFT code's own corrections for the mesh and that cutoff. A 2×2 mesh moved three such energies by at most 2%, and six with large corrections by 1 to 22% (about 0.02 eV at most). 400 eV moved three on Si(100) by about 1%. These values haven't been checked against measurements.", "k_mesh": "1×1", "reaction": "HCl(g) → HCl(surface, split or whole)", "mean_from_the_starting_surface_eV": {"RPA": -0.91, "RPA+rSE": -1.01}, "doubts": ["rSE may overbind on a metal with an empty d shell: against 13 measured adsorptions on TiO₂ it did so by a mean 29% (0.23 eV), where the plain RPA erred by 8%."]}, "run_times": ["r²SCAN+rVV10 relaxation of the starting surface in our DFT code, with other functionals' single points (105 atoms): 673 s on 16 vCPUs (AMD EPYC).", "r²SCAN+rVV10 relaxations of a gas in our DFT code, with other functionals' single points, 3 runs (2 to 5 atoms): 191 to 800 s each on 8 vCPUs (AMD EPYC).", "relaxations with the treatment undone, on the learned potential PET-MAD-S (1.6): 43 s on 16 vCPUs (AMD EPYC 9755).", "HSE06 single points in our DFT code, from r²SCAN+rVV10's states (105 atoms): 58 s on one H200.", "basin hopping on the learned potentials PET-MAD-XS and PET-MAD-S (1.6), 3 runs (121 atoms): 4,479 to 5,826 s each on 16 vCPUs (AMD EPYC).", "random changes to structures, with no calculation: 6 s on 4 vCPUs (AMD EPYC).", "relaxations with a learned potential, and not DFT, 3 runs (121 atoms): 2 to 33 s each on one shared H100.", "r²SCAN+rVV10 relaxations of a coverage's candidates in our DFT code, with other functionals' single points, 2 runs (121 atoms): 2,089 to 4,948 s each on 16 vCPUs (AMD EPYC, AMD EPYC 9755).", "r²SCAN+rVV10 relaxations of the surfaces that products leave behind, in our DFT code, with other functionals' single points (118 atoms): 3,505 s on 16 vCPUs (Intel Xeon).", "HSE06 single points in our DFT code, from r²SCAN+rVV10's states (121 atoms): 152 s on one H100.", "the RPA on PBEsol's orbitals, in our DFT code, 3 runs (2 to 121 atoms): 12 to 75 s each on one H100."]}